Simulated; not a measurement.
{"formula": "Mg14InSn", "space_group": "P4/mmm", "property": "Mössbauer parameters", "of": {"nucleus": "119Sn"}, "method": {"name": "r²SCAN", "program": "dft", "known_error": "In our tests its isomer shifts missed 27 measured ones by 0.12 mm/s on average, and its splittings were typically a quarter off, and too large for tin(II)."}, "notes": ["The parameters are for atoms at rest. Velocities are for the γ ray of 23.87 keV.", "The isomer shift is against CaSnO₃ or SnO₂, from the density at the nucleus by a straight line that is fitted to the measured shifts of 27 sites. How well it ranks similar crystals hasn't been tested.", "Spin–orbit coupling is left out, which can move the gradients at and beside In and Sn. In our tests it moved some heavy elements' by next to nothing, and Bi's in Bi₂Se₃ by over half."], "caution": "Some of these results are doubtful; see the notes after them.", "values": {"sites": {"Sn": {"isomer_shift_mm_per_s": 2.13, "quadrupole_splitting_mm_per_s": null}}}, "structure": {"cell": {"a": 6.31, "c": 9.035}, "sites": [["Mg", "1a", 0, 0, 0], ["Mg", "1c", 0.5, 0.5, 0], ["Mg", "2e", 0, 0.5, 0.5], ["Mg", "2f", 0, 0.5, 0], ["Mg", "8r", 0.2494, 0.2494, 0.2535], ["In", "1b", 0, 0, 0.5], ["Sn", "1d", 0.5, 0.5, 0.5]], "relaxed_in": "r²SCAN", "starting_structure": "a calculated one from the Alexandria database"}, "ground_state": {"method": "r²SCAN", "program": "dft", "energy_above_hull_meV_per_atom": 29, "magnetic_order": "none"}, "notes_on_the_results": {"notes": ["At Sn the quadrupole splitting comes out as 0.35 mm/s in size. That isn't given as a value, since a coarser mesh of k-points changes it by 0.09 mm/s."]}, "run_times": {"this_property": ["r²SCAN single point with electric field gradients (16 atoms, 490 k-points): 12 s on 16 vCPUs (AMD EPYC).", "r²SCAN single point with electric field gradients (16 atoms, 256 k-points): 33 s on 4 vCPUs (AMD EPYC).", "Together these used 5.4 vCPU-minutes."]}}